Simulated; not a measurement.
{"property": "core-level binding energies and their shifts (XPS)", "surface": "bare Co(0001)", "species": "What this step leaves on the surface.", "step": "Dissociative adsorption, on bare Co(0001): WCl₅ dissociates at its bond to Cl", "equation": "WCl₅ → WCl₄* + Cl*", "notation": "A star marks what is bound to the surface.", "molecules": ["WCl₅, tungsten pentachloride"], "structure_from": "r²SCAN+rVV10 in our DFT code relaxed it, after a search with a learned potential. In that functional the step's energy is -4.67 eV, where a negative one is downhill. That doesn't show that the step occurs, and the product may have lower forms.", "series": ["Core levels after a step on several surfaces: WCl₅ dissociates at its bond to Cl, changing the surface", "Core levels after a step on bare Co(0001): MCl₅ dissociates at its bond to Cl, changing the central atom M", "Core levels after a step on bare Co(0001): WCl₅ loses one Cl after another, the first as it arrives from the gas, changing the number of ligands already lost"], "slab": "The slab was cut from the bulk crystal, with 4 atomic layers. The lowest 2 are held at the bulk's places. Here its cell has 64 Co, W and 5 Cl in all, on 0.84 nm², which makes 1.19 of the added species per nm².", "definition": "A binding energy is the energy that takes one electron out of that atom's core shell, with the other electrons relaxed and the nuclei held, as in the main line of an X-ray photoelectron spectrum (XPS). It counts from the Fermi level. For a shift from a gas, the clean face's work function is added. A shift is this line less the other, so that a positive one is a higher binding energy. Its initial-state part is the change in the depth of the shell's Kohn–Sham level without a hole, and its final-state part is the rest, which is negative where the hole is better screened. Satellites, multiplets and vibrations are left out.", "method": "Plane-wave PAW DFT in VASP 6.6.1, in r²SCAN, RPBE and PBEsol, all on that one structure, with a cutoff of 450 eV, real-space projectors, Gaussian smearing of 0.15 eV, a shifted 3×3 mesh, and the Coulomb kernel cut off across the vacuum. The PAW files are Co, W_sv_GW and Cl_GW. Each energy is the difference of two self-consistent total energies, with and without the hole (ΔSCF). The hole is spherical and has no spin, and the rest of the core is frozen. The runs are spin-polarised, with a free moment. The electron goes to the Fermi level. Our own classical correction, for a charge and its mirror image with the calculated dipole, takes out the repulsion of the hole's periodic images. Charges are Bader's, from critic2, and count the hole's own. They're only a rough guide to a shift, since a hole makes its atom's basin swell, and the border between two atoms of one element moves easily. So a species' gain of Bader electrons overstates what the hole draws from the slab, most of all where its atom is bonded to the surface. A bond here is a distance within about 0.4 Å of the sum of two covalent radii.", "scale": "The calculation gives only differences, so each functional is made to match one measured line of each element, which no shift depends on: W 4f7/2 at 31.4 eV from the Fermi level in tungsten (as given by the X-Ray Data Booklet); Cl 2p3/2 at 207.39 eV in HCl gas (as given by Beach, 1985); Co 2p3/2 at 778.06 eV from the Fermi level in CoTe₂ (as given by Shelke et al., 2025).", "known_errors": "Our lab check was on faces of metals, clean and with atoms or small molecules. r²SCAN missed 19 measured shifts of the substrate's own top atoms by 0.07 eV on average, or 20% of their mean size (RPBE by 0.06 eV and PBEsol by 0.06 eV), and by 0.1 at most, and had the right sign in 15 of the 15 of 0.2 eV or more. It missed 34 binding energies by 0.20 eV on average, or 0.05% (RPBE by 0.26 eV and PBEsol by 0.27 eV), and by 0.7 at most. In a change of those from one species or surface to another it missed by 0.29 eV, or 23% of the changes' mean size. That met our own marks. It had no case like this one, with such a species on this sort of substrate, so these values' errors may be larger. A transition metal's own line in a compound is less sure: r²SCAN missed 6 measured shifts of Ti, Cr, Fe and Co between gases by 0.45 eV on average, or 18% (HSE06 by 0.30 eV). The scale of W and Co is set in a metallic crystal, and carries over to other materials less well. On such scales r²SCAN's binding energies of gases were off from measurements by -0.1 to +0.1 eV for Sn, -1.2 to -0.3 eV for Ti, -1.1 to -0.3 eV for Cr, +0.3 to +0.4 eV for Fe and +0.2 to +0.9 eV for Co (at most 0.3%), and no other element was tested. A distance between such a line and another element's has that error too, and shifts between like compounds should be surer. On the molecules by which we chose the PAW files, r²SCAN's shifts differed on average from those of all-electron PySCF, whose whole core relaxes, by 0.07 eV for W (1%; 4 molecules; 0.03 eV in the final-state part alone), 0.09 eV for Cl (3%; 7 molecules; 0.03 eV in the final-state part alone) and 0.04 eV for Co (5%; 2 molecules; 0.17 eV in the final-state part alone). In tests on Al, Cu or Ru, a line moved by 0.02 eV on average and 0.07 at most with the holes twice as far apart, at the same coverage (6 holes, in PBEsol); by 0.01 eV on average and 0.02 at most with a finer k-mesh (6 holes, in PBEsol); by 0.04 eV on average and 0.14 at most with a cutoff of 600 eV and exact projectors (6 holes, in r²SCAN). At the top of a tall species the holes' distance moved one by 0.11 eV. No thicker slab of a metal was tested. No shift of a surface species from a free molecule was checked against measurements, and such a one also has the error of the face's vacuum level. The lines are for this coverage, and include the field of the species in the other cells. In three PBEsol tests outside metals, a quarter of the coverage moved a line by 0.14 to 0.37 eV, or 14 to 27% of the species' change to the vacuum level. A line also depends on its structure: bonds 0.02 Å shorter moved one molecule's Hf 4f by 0.22 eV.", "doubts_on_the_structure": ["The program warned of the electronic state or energy of the lowest product (changed order)."], "substrate": {"about": "Its own lines are of a hole in a supercell of 36 atoms of the bulk crystal, at the slab's calculated lattice. The scales' crystals have lattices of their own, so even a pure metal's line can differ a little from the one that sets its scale.", "binding_energy_eV": {"Co 2p3/2": {"r²SCAN": 778.42, "RPBE": 778.29, "PBEsol": 778.35}}, "clean_face's_work_function_eV": {"r²SCAN": 5.01, "RPBE": 4.78, "PBEsol": 5.1}, "work_function_with_the_species_in_r²SCAN_eV": 5.18}, "lines": [{"line": "W 4f7/2", "atom": "W1", "which_is": "W in Cl4W, bonded to 4 Cl, and to 4 Co of the surface", "atoms_like_it_with_itself": 1, "bond_lengths_ang": {"Cl": [2.29, 2.39, 2.4, 2.42], "surface Co": [2.26, 2.71, 2.89, 3.01]}, "height_over_the_clean_face's_outermost_heavy_atom_ang": 2.1, "doubt": "The atom has a moment, so its measured line is split by the hole's spin, and this is only about the mean of those parts. In r²SCAN the moments change much with the hole, so that value may include a change of magnetic state.", "binding_energy_eV": {"r²SCAN": 31.98, "RPBE": 32.3, "PBEsol": 32.29}, "shifts": [{"from": "free WF6's W bonded to 6 F", "eV": {"r²SCAN": -8.88, "RPBE": -8.09, "PBEsol": -7.79}, "initial-state_part_in_r²SCAN_eV": -4.26, "final-state_part_in_r²SCAN_eV": -4.62}], "in_r²SCAN": {"bader_charge_without_and_with_the_hole_e": [1.49, 1.04], "species'_gain_of_bader_electrons_with_the_hole": 1.28, "moment_without_and_with_the_hole_muB": [-1.01, 1.21], "correction_for_the_hole's_images_already_included_eV": 0.0}}, {"line": "Cl 2p3/2", "atom": "Cl2", "which_is": "Cl, bonded to 3 Co of the surface", "atoms_like_it_with_itself": 1, "bond_lengths_ang": {"surface Co": [2.32, 2.32, 2.36]}, "height_over_the_clean_face's_outermost_heavy_atom_ang": 1.9, "binding_energy_eV": {"r²SCAN": 198.57, "RPBE": 198.61, "PBEsol": 198.66}, "shifts": [{"from": "free HCl's Cl bonded to H", "eV": {"r²SCAN": -3.81, "RPBE": -4.0, "PBEsol": -3.63}, "initial-state_part_in_r²SCAN_eV": 0.55, "final-state_part_in_r²SCAN_eV": -4.36}], "in_r²SCAN": {"bader_charge_without_and_with_the_hole_e": [-0.53, -0.03], "species'_gain_of_bader_electrons_with_the_hole": 0.62, "correction_for_the_hole's_images_already_included_eV": 0.0}}, {"line": "Cl 2p3/2", "atom": "Cl3", "which_is": "Cl in Cl4W, bonded to W, and to Co of the surface", "atoms_like_it_with_itself": 3, "bond_lengths_ang": {"W": [2.4], "surface Co": [2.37]}, "height_over_the_clean_face's_outermost_heavy_atom_ang": 2.4, "binding_energy_eV": {"r²SCAN": 198.6, "RPBE": 198.7, "PBEsol": 198.75}, "shifts": [{"from": "free HCl's Cl bonded to H", "eV": {"r²SCAN": -3.78, "RPBE": -3.9, "PBEsol": -3.53}, "initial-state_part_in_r²SCAN_eV": 0.47, "final-state_part_in_r²SCAN_eV": -4.25}], "in_r²SCAN": {"bader_charge_without_and_with_the_hole_e": [-0.55, -0.02], "species'_gain_of_bader_electrons_with_the_hole": 0.72, "range_of_the_like_atoms'_initial-state_shifts_from_this_one_eV": [-0.11, 0.16], "correction_for_the_hole's_images_already_included_eV": -0.01}}, {"line": "Cl 2p3/2", "atom": "Cl4", "which_is": "Cl in Cl4W, bonded to W", "atoms_like_it_with_itself": 1, "bond_lengths_ang": {"W": [2.29]}, "height_over_the_clean_face's_outermost_heavy_atom_ang": 3.3, "binding_energy_eV": {"r²SCAN": 198.13, "RPBE": 198.26, "PBEsol": 198.29}, "shifts": [{"from": "free HCl's Cl bonded to H", "eV": {"r²SCAN": -4.24, "RPBE": -4.35, "PBEsol": -3.99}, "initial-state_part_in_r²SCAN_eV": -0.23, "final-state_part_in_r²SCAN_eV": -4.01}], "in_r²SCAN": {"bader_charge_without_and_with_the_hole_e": [-0.52, 0.02], "species'_gain_of_bader_electrons_with_the_hole": 0.79, "correction_for_the_hole's_images_already_included_eV": -0.05}}, {"line": "Co 2p3/2", "atom": "Co5", "which_is": "surface Co bonded to 9 Co, and to Cl and W of the species", "atoms_like_it_with_itself": 3, "bond_lengths_ang": {"Co": "2.40 to 2.54", "species Cl": [2.36], "species W": [2.71]}, "height_over_the_clean_face's_outermost_heavy_atom_ang": 0.0, "doubt": "The atom has a moment, so its measured line is split by the hole's spin, and this is only about the mean of those parts.", "binding_energy_eV": {"r²SCAN": 778.3, "RPBE": 778.18, "PBEsol": 778.23}, "shifts": [{"from": "the substrate's own line", "eV": {"r²SCAN": -0.11, "RPBE": -0.12, "PBEsol": -0.12}, "initial-state_part_in_r²SCAN_eV": -0.14, "final-state_part_in_r²SCAN_eV": 0.03}], "in_r²SCAN": {"bader_charge_without_and_with_the_hole_e": [0.06, -0.04], "moment_without_and_with_the_hole_muB": [1.74, 0.44], "correction_for_the_hole's_images_already_included_eV": 0.0}}, {"line": "Co 2p3/2", "atom": "Co6", "which_is": "surface Co bonded to 9 Co, and to Cl of the species", "atoms_like_it_with_itself": 3, "bond_lengths_ang": {"Co": "2.41 to 2.54", "species Cl": [2.32]}, "height_over_the_clean_face's_outermost_heavy_atom_ang": 0.0, "doubt": "The atom has a moment, so its measured line is split by the hole's spin, and this is only about the mean of those parts.", "binding_energy_eV": {"r²SCAN": 778.25, "RPBE": 778.06, "PBEsol": 778.12}, "shifts": [{"from": "the substrate's own line", "eV": {"r²SCAN": -0.17, "RPBE": -0.23, "PBEsol": -0.23}, "initial-state_part_in_r²SCAN_eV": -0.12, "final-state_part_in_r²SCAN_eV": -0.05}], "in_r²SCAN": {"bader_charge_without_and_with_the_hole_e": [0.15, 0.01], "moment_without_and_with_the_hole_muB": [1.87, 0.51], "range_of_the_like_atoms'_initial-state_shifts_from_this_one_eV": [-0.05, 0.0], "correction_for_the_hole's_images_already_included_eV": 0.0}}, {"line": "Co 2p3/2", "atom": "Co7", "which_is": "surface Co bonded to 9 Co, and to W of the species", "atoms_like_it_with_itself": 1, "bond_lengths_ang": {"Co": "2.37 to 2.54", "species W": [2.26]}, "height_over_the_clean_face's_outermost_heavy_atom_ang": -0.1, "doubt": "The atom has a moment, so its measured line is split by the hole's spin, and this is only about the mean of those parts.", "binding_energy_eV": {"r²SCAN": 778.67, "RPBE": 778.61, "PBEsol": 778.65}, "shifts": [{"from": "the substrate's own line", "eV": {"r²SCAN": 0.26, "RPBE": 0.31, "PBEsol": 0.3}, "initial-state_part_in_r²SCAN_eV": 0.15, "final-state_part_in_r²SCAN_eV": 0.11}], "in_r²SCAN": {"bader_charge_without_and_with_the_hole_e": [-0.27, -0.31], "moment_without_and_with_the_hole_muB": [1.29, 0.18], "correction_for_the_hole's_images_already_included_eV": 0.0}}], "agreement_of_the_functionals": {"shifts_whose_sign_they_agree_on": 7, "shifts_whose_sign_they_disagree_on": 0, "their_mean_span": "0.33 eV, or 11% of the shifts' mean size"}, "clean_face's_top_atoms'_binding_energies_in_r²SCAN_eV": ["Co bonded to 9 Co, 0.0 Å deep: 778.28", "Co bonded to 12 Co, 1.9 Å deep: 778.47"], "structure": {"about": "In Å, with z along the outward normal. The atoms with lines are numbered, and the rest of the species and the slab's nearest atoms follow.", "cell_ang": [[9.853, 0.0, 0.0], [-4.927, 8.533, 0.0], [0.0, 0.0, 20.0]], "atoms": ["W1 0.00 0.00 0.00", "Cl2 -4.17 1.32 -0.21", "Cl3 2.11 1.08 0.36", "Cl4 -0.97 1.66 1.25", "Co5 0.84 -1.59 -2.04", "Co6 -5.37 0.55 -2.04", "Co7 -0.44 0.60 -2.13", "Cl -1.88 -1.42 0.43", "Cl 1.28 -2.04 0.24", "Co -4.13 2.76 -2.03", "Co -2.85 0.58 -2.03", "Co -0.44 -0.87 -3.99", "Co 0.82 1.29 -4.01", "Co 2.04 0.61 -1.96", "Co -1.68 1.30 -4.03", "Co -1.69 -1.57 -1.93", "Co 2.02 -0.82 -3.98", "Co 0.80 -2.97 -4.01", "Co -5.35 -0.83 -4.01", "Co -6.59 1.28 -3.97", "Co -4.13 1.29 -3.98", "Co -1.64 2.72 -2.09", "Co -6.58 -1.56 -2.11", "Co 2.05 -3.70 -2.10", "Co 0.79 2.72 -2.09", "Co -0.44 -3.69 -2.12", "Co -4.13 -1.58 -2.11", "Co -6.61 2.74 -2.11", "Co -2.88 -0.84 -3.97", "Co -0.43 3.42 -4.02", "Co -6.59 -2.97 -4.03", "Co -1.67 -2.95 -4.00", "Co -0.43 -5.11 -4.02"]}, "run_times": ["the ground state of a slab in VASP, in PBEsol and then RPBE and then r²SCAN (70 atoms): 6,088 s on 16 vCPUs (Intel Xeon).", "a core hole of a slab in VASP, in PBEsol and then RPBE and then r²SCAN, 7 runs (70 atoms): 5,301 to 10,255 s each on 16 vCPUs (AMD EPYC, Intel Xeon)."]}